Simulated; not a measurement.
{"formula": "Cr2V2OF6", "space_group": "Fd-3m", "property": "refractive index and optical absorption", "method": {"name": "r²SCAN+U by independent particles, moved to HSE06's gap, without excitons, local fields, phonons or spin–orbit coupling", "program": "dft", "known_error": "We have no test on magnets, and in our tests on 54 other crystals with direct gaps over 1.2 eV, it missed the refractive index measured below the gap by 3% on average."}, "notes": ["HSE06 can hold up moments and open a false gap in a compound that is really a metal, as many with one d electron or a mixed valence are.", "The onsets share the error of HSE06's gap. In our tests on 44 magnetic insulators of 3d metals, HSE06 missed the measured gap, mostly an edge of absorption, by 0.7 eV on average, and was usually too wide.", "The remaining notes are on the crystal's structure and ground state.", "In our tests on five chlorides and bromides, the gap in r²SCAN with a U was up to 1.5 eV too narrow. We have tested no fluoride, whose gap may be several eV too narrow.", "r²SCAN+U can choose the wrong magnetic order, or give one to a crystal that really has none."], "caution": "Some of these results are doubtful; see the notes after them.", "values": {"refractive_index_at_long_wavelengths": 1.77, "electronic_permittivity": 3.13, "refractive_index_at_589_nm": 1.86, "abbe_number": null, "onset_of_direct_absorption_at_1_per_μm_eV": 2.5, "onset_above_band_gap_eV": 0.34, "onset_of_direct_absorption_at_10_per_μm_eV": 3.1, "direct_absorption_at_589_nm_per_μm": 0, "efficiency_of_an_ideal_solar_cell_0.5_μm_thick_by_direct_absorption_percent": 10.8}, "structure": {"origin_choice": 2, "cell": {"a": 10.138}, "sites": [["Cr", "16c", 0, 0, 0], ["V", "16d", 0.5, 0.5, 0.5], ["O", "8a", 0.125, 0.125, 0.125], ["F", "48f", 0.406, 0.125, 0.125]], "relaxed_in": "r²SCAN+U (U = 1 eV on Cr and 1 eV on V)", "starting_structure": "a calculated one from the Open Quantum Materials Database"}, "ground_state": {"method": "r²SCAN+U", "program": "dft", "energy_above_hull_meV_per_atom": 169, "magnetic_order": "ferrimagnetic"}, "notes_on_the_results": {"notes": ["Every transition is moved up by 1.26 eV, which makes the least direct gap 2.16 eV, as in HSE06. That is also its band gap.", "The transition across r²SCAN+U's least direct gap, at Γ, is forbidden or nearly so: its Kane energy 2|p|²/m is under 0.01 eV. No transition at that point up to 3.0 eV higher has a mean Kane energy of 1 eV.", "Direct absorption that is under 1 per μm, but can still matter in a thick piece, begins at the least direct gap of 2.16 eV.", "Some polarisation reaches 1 per μm at 2.45 eV, and at 2.56 eV all of them do, a spread of 0.10 eV.", "Up to 9 eV, the mean ε₂, smoothed by 0.1 eV, has 5 peaks, of which the lowest in energy and the most prominent are 1.3 at 3.2 eV, 1.3 at 3.8 eV, 1.7 at 6.5 eV and 2.5 at 8.3 eV.", "The mean index rises by 0.1357 from 656 to 486 nm, for an Abbe number of 6.3, which doesn't count, since the crystal absorbs at or near those wavelengths.", "Sunlight (AM1.5G) offers 11.4 mA/cm² above the band gap of 2.16 eV, of which a film 500 nm thick on a mirror, with no reflection at its front, absorbs 6.4. With only the radiative loss of a perfect absorber with that gap, a film's efficiency would be 10.8%. That is as uncertain as the absorption near the edge.", "The shift exceeds the gap that it corrects, so the strength of the absorption near the edge is uncertain. Where that absorption is strong, the index is uncertain too, even at long wavelengths. In a magnet one shift for all transitions is crude, and those within an ion's own shell, which colour many such crystals, are missing. Its magnetic order, with its orbitals, has less symmetry than the given structure, and so adds to any difference between polarisations. Domains, or warmth, would average that part out.", "The order of its spins splits polarisations that the given structure makes alike, so the spread of the onsets is unsure, and the birefringence may owe something to that order.", "The remaining notes are on the crystal's structure and ground state.", "The lowest calculated mixture of competing phases rests on the fitted energy of Cr, with which that metal's compounds are usually off by 0.1 eV for each of its atoms, and seldom by over 0.3. Alloys and other metal-rich compounds of Cr are left out in r²SCAN+U, and one of them might lower the mixture.", "In its magnetic order, a distortion strains the crystal by up to 0.5% and shifts atoms by up to 0.01 Å, which is averaged out in the structure that is given."]}, "run_times": {"this_property": ["HSE06 single point with band energies (22 atoms, 3×3×3 k-mesh, bands at 3 k-points, spin-polarised): 44 s on 16 vCPUs (AMD EPYC).", "r²SCAN+U single point with independent-particle optics (22 atoms, 196 k-points, 98-point k-mesh for the optics, 213 bands, k·p interpolation between the k-points, spin-polarised): 59 s on 16 vCPUs (AMD EPYC).", "r²SCAN+U single point with independent-particle optics (22 atoms, 196 k-points, 1 k-point for the optics, 68 empty bands, spin-polarised): 36 s on 16 vCPUs (AMD EPYC).", "Together these used 37 vCPU-minutes."]}}